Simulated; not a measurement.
{"formula": "Li3PdPu2Se6", "space_group": "C2/m", "property": "magnetic ground state among collinear orders", "method": {"name": "r²SCAN", "program": "dft", "known_error": "On compounds of Ce, Yb and the actinides in our tests, it told rightly whether a magnet has a net moment or is an antiferromagnet in 29 of 41, and gave moments to 30 of 43 that have no magnetic order."}, "notes": ["The moments are spins alone, and a site's is that within a sphere whose radius is about 0.4 of its atom's shortest bond.", "A label such as Se1 counts that element's sites, in the structure's order.", "The values with spin–orbit coupling rest on a further run, with no atom moved and the spins started along c. All the others leave it out. A small change in an actinide's spin doesn't show that the coupling matters little.", "A partly filled 5f shell has several states in r²SCAN, and a calculation can end in one that is up to 0.1 eV per atom above the lowest, with another gap and another ranking of the magnetic orders.", "The moments on plutonium are the spins alone, without the orbital moment, which opposes the spin and is usually as large or larger. The real moments on plutonium, and their order, may be quite different, or they may vanish. With five 5f electrons plutonium's real moment is about 1 μB at most, and with six it is zero, so a larger spin here doesn't mean a larger real moment.", "r²SCAN puts the filled 5f levels of plutonium too high and the empty ones too low, which can close a gap.", "r²SCAN can give a metal moments that are too large, or that the real one lacks, and can choose the wrong order."], "caution": "Some of these results are doubtful; see the notes after them.", "structure": {"cell": {"a": 6.98, "b": 11.943, "c": 6.825, "beta": 109.34}, "sites": [["Li", "2a", 0, 0, 0], ["Li", "4g", 0, 0.3441, 0], ["Pd", "2d", 0, 0.5, 0.5], ["Pu", "4h", 0, 0.1713, 0.5], ["Se", "4i", 0.2791, 0, 0.7311], ["Se", "8j", 0.2445, 0.3449, 0.7599]], "relaxed_in": "r²SCAN", "starting_structure": "a calculated one from the Alexandria database"}, "values": {"magnetic_order": "antiferromagnetic", "kind_of_order_is_decided_in_this_method": true, "net_moment_μB_per_formula_unit": 0.0, "site_moments_μB": {"Pd": [0.35, -0.35], "Pu": [4.76, -4.76], "Se1": [0.06, -0.06], "Se2": [0.07, -0.07]}, "with_spin_orbit": {"sizes_of_spin_moments_μB": {"Pd": 0.35, "Pu": 4.55}}, "without_it_on_the_same_k_points": {"sizes_of_spin_moments_μB": {"Pd": 0.35, "Pu": 4.76}}, "list_of_orders": [{"order": "spins opposed in all of the Pd–Pu pairs at 3.89 Å, none of the Pu–Pu pairs at 3.96 Å and all of the Pd–Pd pairs at 6.83 Å", "energy_meV_per_magnetic_atom": -8.7}, {"order": "the ground state's order (spins opposed in all of the Pd–Pu pairs at 3.89 Å, all of the Pu–Pu pairs at 3.96 Å and all of the Pd–Pd pairs at 6.83 Å)", "energy_meV_per_magnetic_atom": -7.1}, {"order": "parallel spins on Pu with Pd opposed", "energy_meV_per_magnetic_atom": 0}]}, "ground_state": {"method": "r²SCAN", "program": "dft", "energy_above_hull_meV_per_atom": 75}, "notes_on_the_results": {"notes": ["By their coarse meshes of k-points, the list's energies can be several meV off.", "Spins are opposed in all of the Pu–Pu pairs at 3.96 Å and in none at 4.09 Å.", "This is the lowest state found from 13 collinear starts. The list's distances and energies, per Pu, are from rougher runs with fewer k-points, on the structure relaxed from parallel spins. With the two compared states relaxed and with the full k-points, this state lies 9.0 meV per Pu below the state whose large Pu spins are parallel. The order that is lowest in the list has no final run to set against this one, so the pattern of the opposed spins is in doubt. The list leaves out further states, from +4.1 up.", "The ground state's bands, in r²SCAN, touch or overlap only slightly, and that functional can close a real gap.", "Spin–orbit coupling takes the ground state's density of states at the Fermi level from 0.13 to 0.33 per eV per atom."]}}